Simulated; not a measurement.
{"formula": "NbCu3", "space_group": "Pmmn", "property": "relaxed structure and formation energy", "method": {"name": "r²SCAN", "program": "dft", "known_error": "On alloys and other crystals with few anions or none in our tests, it missed measured formation enthalpies by 0.05 eV per atom and volumes by 1.5% on average. Its competing phases and elements may have used any of our builds. Put on one zero, their energies agreed within 0.13 meV per atom in nine of ten, but about one magnetic run in fifty ended in another state."}, "notes": ["A learned potential took the relaxation's first steps, and DFT finished it. No distortion of lower symmetry was looked for, except any that an order of spins or orbitals brings, so the crystal may be unstable against one.", "The hull is built from a list of measured and predicted phases of these elements, in the same method. Most of those were relaxed by a learned potential and then loosely by DFT, which in a few left the potential's cell as it was.", "In our tests the cohesive energies of 22 transition metals missed by 0.4 eV per atom on average, and a compound carries its elements' errors in proportion.", "The states at the Fermi level are averaged over about 0.1 eV.", "A label such as Cu1 counts that element's sites, in the structure's order.", "The formation energy is relative to bcc Nb and fcc Cu.", "Our list of phases has no other structure of this formula, so none was compared."], "structure": {"origin_choice": 2, "cell": {"a": 4.272, "b": 5.684, "c": 4.321}, "sites": [["Nb", "2a", 0.25, 0.25, 0.1852], ["Cu", "2b", 0.25, 0.75, 0.1991], ["Cu", "4e", 0.25, 0.5026, 0.6828]], "relaxed_in": "r²SCAN", "before_relaxation": {"source": "a calculated one from the Alexandria database", "space_group": "Pmmn", "origin_choice": 2, "cell": {"a": 4.321, "b": 5.725, "c": 4.386}, "sites": [["Nb", "2a", 0.25, 0.25, 0.1837], ["Cu", "2b", 0.25, 0.75, 0.1966], ["Cu", "4e", 0.25, 0.5017, 0.6822]]}}, "values": {"formation_energy_eV_per_atom": 0.079, "energy_above_hull_meV_per_atom": 94, "cohesive_energy_eV_per_atom": 4.45, "band_gap_eV": 0.0, "states_at_fermi_level_per_eV_per_atom": 0.29, "unenhanced_sommerfeld_coefficient_mJ_per_K2_per_mol_of_atoms": 0.69, "density_g_per_cm3": 8.98, "volume_Å3_per_atom": 13.11, "magnetic_order": "none", "dimensions_of_bonding": 3, "is_polar": false, "nearest_neighbours_Å": {"Cu–Cu": 2.52, "Nb–Cu": 2.59}, "neighbours": {"Nb": "12 Cu at 2.59 to 2.84 Å [anticuboctahedron]", "Cu1": "8 Cu (2 at 2.52, 4 at 2.62 and 2 at 2.64 Å) and 4 Nb (2 at 2.71 and 2 at 2.84 Å) [anticuboctahedron]", "Cu2": "8 Cu at 2.52 to 2.87 Å and 4 Nb (1 at 2.59, 1 at 2.60 and 2 at 2.62 Å) [anticuboctahedron]"}, "shortest_distances_of_other_pairs_Å": {"Nb–Nb": 3.9}, "lowest_mixture_of_other_formulas": [{"formula": "NbCu2", "space_group": "P6/mmm", "share_of_atoms": 0.75, "formation_energy_eV_per_atom": -0.02, "structure_is_by_analogy": true}, {"formula": "Cu", "share_of_atoms": 0.25}], "energy_above_that_mixture_meV_per_atom": 94}, "notes_on_the_results": {"notes": ["No lower state came from starting with parallel spins.", "Its electrons could fill whole bands, but these overlap the next by at least 0.99 eV."]}, "run_times": {"relaxation_and_ground_state": ["The learned potential PET-MAD, first guess at the structure, which DFT may not use (8 atoms): 11 s on 4 vCPUs (AMD EPYC).", "r²SCAN single point, 5 runs (8 atoms): from 6 s (294 k-points, light settings) to 12 s (768 k-points) on 4 vCPUs, summing to 46 s.", "r²SCAN relaxation (8 atoms, 360 k-points, 6 steps): 10 s on 4 vCPUs (AMD EPYC 9R45).", "r²SCAN single point with band energies (8 atoms, 420 k-points, bands at 354 k-points): 16 s on 4 vCPUs (AMD EPYC 9R45).", "Together these used 5.5 vCPU-minutes."]}}